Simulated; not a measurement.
{"formula": "SrBi2Ta2O9", "space_group": "Cmc2_1", "property": "Seebeck coefficient against doping and temperature", "of": {"carriers": "holes"}, "method": {"name": "Boltzmann equation at a constant relaxation time, on r²SCAN's bands with spin–orbit coupling", "program": "The DFT code and BoltzTraP2 26.3.1", "known_error": "In our only tests with gaps over 1 eV in r²SCAN, on three oxides and TiCoSb, whose gaps reach 2.2 eV, it fell short of all 14 measured coefficients, typically by a third. Our checks add no k-points between the lines that a note describes, so a value can occasionally be off by several times what they show, above all where many bands cross near an edge, as in a supercell."}, "notes": ["Each mass is that of one parabolic band with as many holes and the same conductivity or Seebeck coefficient.", "The values without an axis are for grains of all orientations side by side.", "While one sign of carrier conducts, the coefficient depends on how the relaxation time changes with energy, and not on its length. The second set of values has scattering in proportion to the density of states, which in doped crystals missed measurements by more, nearly always falling short, and sometimes had the wrong sign.", "Doping only moves the Fermi level in the static crystal's bands, which is crude at 10²¹ per cm³. Phonon drag and polarons are left out, and whether the crystal can be so doped or so heated isn't calculated."], "caution": "Some of these results are doubtful; see the notes after them.", "values": {"net_doping_per_cm3": [1e+18, 1e+19, 1e+20, 1e+21], "seebeck_coefficient_microvolt_per_K": {"300 K": [746, 548, 351, 166], "600 K": [814, 615, 417, 220], "900 K": [843, 644, 446, 247]}, "seebeck_coefficient_with_scattering_by_density_of_states_microvolt_per_K": {"300 K": [695, 496, 300, 123], "600 K": [784, 586, 388, 197], "900 K": [826, 627, 429, 233]}, "seebeck_coefficient_by_axis_microvolt_per_K": {"a": {"300 K": [793, 595, 394, 182], "600 K": [812, 614, 414, 211], "900 K": [834, 636, 437, 236]}, "b": {"300 K": [735, 536, 340, 158], "600 K": [810, 611, 413, 217], "900 K": [840, 642, 444, 245]}, "c": {"300 K": [745, 547, 350, 168], "600 K": [819, 621, 422, 226], "900 K": [848, 650, 452, 253]}}, "conductivity_over_relaxation_time_1e18_per_ohm_m_s": {"300 K": [0.007, 0.07, 0.7, 6.7], "600 K": [0.0058, 0.058, 0.58, 5.6], "900 K": [0.0049, 0.049, 0.48, 4.7]}, "conductivity_over_relaxation_time_by_axis_1e18_per_ohm_m_s": {"a": {"300 K": [0.0027, 0.027, 0.28, 3.2], "600 K": [0.0026, 0.026, 0.26, 2.5], "900 K": [0.0021, 0.021, 0.21, 2.0]}, "b": {"300 K": [0.01, 0.1, 1.0, 9.3], "600 K": [0.008, 0.08, 0.8, 7.6], "900 K": [0.0066, 0.066, 0.66, 6.3]}, "c": {"300 K": [0.0081, 0.081, 0.8, 7.6], "600 K": [0.0068, 0.068, 0.68, 6.5], "900 K": [0.0058, 0.058, 0.58, 5.6]}}, "fermi_level_below_the_valence_band_top_eV": {"300 K": [-0.16, -0.1, -0.04, 0.03], "600 K": [-0.38, -0.26, -0.14, -0.01], "900 K": [-0.61, -0.44, -0.26, -0.07]}, "conductivity_mass_in_electron_masses": {"300 K": [4.0, 4.0, 4.0, 4.2], "600 K": [4.8, 4.8, 4.9, 5.1], "900 K": [5.8, 5.8, 5.8, 6.0]}, "seebeck_mass_in_electron_masses": {"300 K": [7.1, 7.1, 7.1, 7.1], "600 K": [6.0, 6.0, 5.9, 5.7], "900 K": [5.0, 5.0, 5.0, 4.8]}, "highest_power_factor_over_relaxation_time_1e10_W_per_m_K2_s": {"300 K": 18, "600 K": 27, "900 K": 28}, "doping_at_that_power_factor_per_cm3": {"300 K": 1e+21, "600 K": 1e+21, "900 K": 1e+21}, "seebeck_coefficient_at_that_power_factor_microvolt_per_K": {"300 K": 166, "600 K": 220, "900 K": 247}, "gap_of_these_bands_eV": 2.93}, "structure": {"cell": {"a": 25.135, "b": 5.552, "c": 5.558}, "sites": [["Sr", "4a", 0, 0.2479, 0], ["Bi", "8b", 0.1999, 0.2819, 0.0868], ["Ta", "8b", 0.0833, 0.2521, 0.497], ["O", "4a", 0, 0.2068, 0.4828], ["O", "8b", 0.0675, 0.491, 0.7453], ["O", "8b", 0.0836, 0.0133, 0.2252], ["O", "8b", 0.1567, 0.3169, 0.4772], ["O", "8b", 0.2502, 0.0203, 0.2955]], "relaxed_in": "r²SCAN", "starting_structure": "a measured one from the Crystallography Open Database"}, "ground_state": {"method": "r²SCAN", "program": "dft", "energy_above_hull_meV_per_atom": 0, "magnetic_order": "none"}, "notes_on_the_results": {"notes": ["The bands have a gap of 2.93 eV, against a gap of 2.95 eV without spin–orbit coupling.", "The sums count the calculated bands' states within 1.2 eV of the band edges, with BoltzTraP2's limit on the Fermi function's argument (fd._FD_XMAX) set to 60. For the second set, our script finds the mean squared velocity at each energy in bins of 0.005 meV, on up to eight randomly shifted k-meshes.", "BoltzTraP2 interpolated the bands from 529 k-points that symmetry leaves distinct, and misses further points near the edges by about 1 meV. The crystal's lattice planes lie up to 12.6 Å apart, so each k-point near a band edge was put on a line of 16 across the zone, at right angles to those planes. As a check, the sums were repeated with lines of half as many, and with a Fourier series that is smoother from one line to the next, each time with other random shifts. That changes the given tables of Seebeck coefficients and conductivities by 2% or less, with a coefficient's size taken as at least 86 μV/K and at most 500.", "The highest power factor is sought among the dopings of 10¹⁷ to 10²¹ per cm³ that give the coefficient the carriers' own sign, and leave the Fermi level within 0.5 eV of the gap. At 300, 600 and 900 K it is still rising at one of those limits.", "The remaining notes are on the crystal's structure and ground state.", "Without spin–orbit coupling, a wide gap in r²SCAN of an oxide of Bi is typically within about 10% of the measured edge of absorption."]}, "run_times": {"this_property": ["r²SCAN+SOC single point with band energies, 6 runs (28 atoms, 36 k-points): from 1.9 min (bands at 27 k-points) to 19 min (bands at 123 k-points) on 16 vCPUs, summing to 69 min.", "BoltzTraP2, band interpolation and Boltzmann transport, 3 runs (28 atoms, 44 bands): from 65 s (289 irreducible k-points) to 93 s (529 irreducible k-points) on 4 vCPUs (Intel Xeon), summing to 4.0 min.", "Together these used 19 vCPU-hours."]}}